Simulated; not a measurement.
{"formula": "AgGaSeS", "space_group": "Cc", "property": "surface energy and band edges", "of": {"face": "(0 1 0)", "termination": "S, with Ga at 0.17 Å beneath it as cut"}, "method": {"name": "r²SCAN on a slab, with HSE06 for the band edges that are marked so", "program": "dft", "known_error": "In our tests on ten faces, ionisation energies were on average 0.4 eV off in HSE06 and 0.8 in r²SCAN, and up to 1.1 and 1.7 too low (MgO), and seven faces' affinities 0.3 and 0.4 eV off on average, and up to 0.9 and 1.2; the surface energy is untested."}, "notes": ["The cut breaks 4.5 Ag–Se (2.70 Å) and 4.5 Ga–S (2.30 Å) bonds per nm², for the two new faces together.", "The slab is bare and stoichiometric. A learned potential (PET-OMat) chose its cut and starting positions, from which r²SCAN relaxed it, with its middle held. A reconstruction may have been missed.", "The remaining notes are on the crystal's structure and ground state.", "r²SCAN puts Cu's and Ag's filled d levels too high, so such a compound's gap is typically 0.6 to 1.1 eV too narrow, and can close."], "structure": {"cell": {"a": 8.315, "b": 8.338, "c": 6.71, "beta": 127.41}, "sites": [["Ag", "4a", 0, 0.1449, 0], ["Ga", "4a", 0.0147, 0.3787, 0.5024], ["Se", "4a", 0.1504, 0.1361, 0.746], ["S", "4a", 0.1206, 0.3995, 0.2571]], "relaxed_in": "r²SCAN", "starting_structure": "a calculated one from the Materials Project", "slab": {"atoms": 40, "thickness_A": 20.8, "surface_cell": {"a": 6.71, "b": 6.81, "gamma": 104.1}}}, "values": {"surface_energy_J_per_m2": 0.4, "ionisation_energy_eV": 5.86, "electron_affinity_eV": 4.66, "ionisation_energy_hse06_eV": 6.27, "electron_affinity_hse06_eV": 4.47, "gap_at_face_eV": 1.2, "tensile_surface_stress_averaged_over_directions_N_per_m": 0.6, "outer_atoms_move_out_from_slab_middle_A": {"S": 0.3}}, "ground_state": {"method": "r²SCAN", "program": "dft", "energy_above_hull_meV_per_atom": 3, "magnetic_order": "none"}, "notes_on_the_results": {"notes": ["Another cut of this face gives 0.39 J/m²."]}, "run_times": {"this_property": ["The learned potential PET-OMat, first guess at the structure, which DFT may not use (8 atoms): 13 s on 4 vCPUs (AMD EPYC).", "The learned potential PET-OMat, screening and relaxations of candidate slabs, 3 runs (at most 128 atoms): from 95 s (1 face) to 7.2 min (13 faces) on 16 vCPUs (AMD EPYC), summing to 10 min.", "r²SCAN relaxation in a fixed cell, 4 runs (24 atoms, 9 k-points, cell with vacuum, 5 steps): 41 to 69 s each on 4 vCPUs (Intel Xeon 6975P-C), summing to 3.6 min.", "r²SCAN single point, 7 runs: from 12 s (8 atoms, 60 k-points) to 49 s (24 atoms, 12 k-points, cell with vacuum) on 4 vCPUs, summing to 3.5 min.", "r²SCAN relaxation in a fixed cell, 8 runs (9 k-points, cell with vacuum): from 13 s (24 atoms, 4 steps) to 62 s (40 atoms, 5 steps) on 16 vCPUs, summing to 3.7 min.", "r²SCAN single point, 11 runs (cell with vacuum): from 12 s (24 atoms, 12 k-points) to 36 s (40 atoms, 9 k-points) on 16 vCPUs, summing to 3.3 min.", "r²SCAN single point, 7 runs (24 atoms, cell with vacuum): from 15 s to 48 s (both of those: 6 k-points) on 4 vCPUs, summing to 3.6 min.", "r²SCAN single point with band energies, 6 runs (cell with vacuum): from 30 s (32 atoms, 12 k-points, bands at 29 k-points) to 94 s (40 atoms, 9 k-points, bands at 20 k-points) on 16 vCPUs, summing to 7.1 min.", "r²SCAN single point with band energies, 2 runs (8 atoms, bands at 1 k-point): 13 s (45 k-points) and 15 s (75 k-points) on 4 vCPUs (Intel Xeon).", "HSE06 single point with band energies (8 atoms, 75 k-points, bands at 3 k-points): 33 s on 16 vCPUs (AMD EPYC).", "HSE06 single point, 6 runs (24 atoms, cell with vacuum): from 23 s (4 k-points) to 1.9 min (6 k-points) on 16 vCPUs, summing to 4.7 min.", "Together these used 8.7 vCPU-hours.", "These runs were for 6 cuts of its faces together."]}}